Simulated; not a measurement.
{"series": "On fluorinated monoclinic HfO₂(-111), with 18.3 F per nm², BCl₃ hands one Cl after another to one Hf atom", "what_changes": "the number that the atom has already", "about": "These values are gathered from the members' own records, and the series may have further members that aren't given here. A pair of members is compared in the methods that have both. The methods disagree on it if two put it in opposite orders, each by more than any stated margin, and it's otherwise too close to tell if one is within that margin. Signs are counted likewise. A percentage is null where the mean size is within the margin. Agreement between methods doesn't show that they're right.", "quantities": [{"quantity": "the barrier from the lowest earlier minimum on the surface to the saddle, in eV", "methods_and_checks": ["A model of a step in thermal atomic layer etching. Materials and reagents are varied systematically, so this pair needn't be a known or workable etch. A star marks what is bound to the surface. Each gas is the one written molecule, though some would condense or form dimers, as those of Al and Ga do strongly. Plane-wave PAW DFT on slabs in the DFT code, with no zero-point terms. A learned potential proposed the structures, r²SCAN+rVV10 converged them, and any other method is a single point on those. This sort missed our check against the temperatures at which chlorosilanes begin to exchange Cl for F on fluoride powders, which tests only an order. Over 14 cases, the path's highest point over the free reagent in r²SCAN+rVV10 put 16 of 22 like pairs (73%) in the measured order, where the mark was 75% and chance gives 50%. No other reagent or sort of surface was tested. Si(CH₃)₄, which doesn't react, lay above SiCl₄ on 5 of the 5 fluorides that have both values, where the mark was 5 of 6. No single step's measured barrier was found. RPBE has no dispersion term, so can put a state that dispersion binds, as it does a large adsorbed molecule, far too high. The methods' agreement is therefore also counted without it. A search with twice the effort and another seed led DFT to a highest saddle or a product over 0.1 eV lower in 8 of 28 repeated cases (by up to 1.19 eV), and to another sort of outcome in 3. On bare oxides alone, it found a lower one in 4 of 7. "], "members": [{"member": "0", "note": "No reliable value was found."}, {"member": "1", "note": "F* + BCl₃ → Cl* + BFCl₂. B goes to a bridging F that isn't bonded to that Hf atom. The path also pulls the metal atom from its site. Its own record lists a doubt.", "r²SCAN+rVV10": 1.01, "HSE06-D3(BJ)": 0.9, "rev-vdW-DF2": 0.83, "RPBE": 0.42, "ωB97M-V": 1.09}, {"member": "2", "note": "F* + BCl₃ → Cl* + BFCl₂. B goes to a bridging F of the same Hf atom. The B–F bond is already made at the path's start, so its saddle is only a later part's, and an earlier one may lie higher. The path starts after a move of one of the surface's F, whose barrier is unknown. In r²SCAN+rVV10 this path's own products lie 0.3 eV above the saddle. The forms with several ligands are from one search alone. Before this step the metal atom has already moved 2.8 Å from its site. Its own record lists a doubt.", "r²SCAN+rVV10": 0.2, "HSE06-D3(BJ)": 0.2, "rev-vdW-DF2": 0.14, "RPBE": -0.17, "ωB97M-V": 0.22}], "agreement": {"margin": 0.03, "all methods but RPBE": {"on_each_member's_sign": {"agree": 2, "disagree": 0}, "on_each_pair's_order": {"agree": 1, "disagree": 0}}, "all methods": {"on_each_member's_sign": {"agree": 1, "disagree": 1}, "on_each_pair's_order": {"agree": 1, "disagree": 0}}, "HSE06-D3(BJ) against r²SCAN+rVV10": {"on_each_member's_sign": {"agree": 2, "disagree": 0}, "on_each_pair's_order": {"agree": 1, "disagree": 0}, "mean_difference": -0.055, "mean_absolute_difference_as_percent_of_the_mean_size": 9.1, "mean_absolute_difference_in_changes_between_members_as_percent_of_their_mean_size": 13.6}, "rev-vdW-DF2 against r²SCAN+rVV10": {"on_each_member's_sign": {"agree": 2, "disagree": 0}, "on_each_pair's_order": {"agree": 1, "disagree": 0}, "mean_difference": -0.12, "mean_absolute_difference_as_percent_of_the_mean_size": 19.8, "mean_absolute_difference_in_changes_between_members_as_percent_of_their_mean_size": 14.8}, "ωB97M-V against r²SCAN+rVV10": {"on_each_member's_sign": {"agree": 2, "disagree": 0}, "on_each_pair's_order": {"agree": 1, "disagree": 0}, "mean_difference": 0.05, "mean_absolute_difference_as_percent_of_the_mean_size": 8.3, "mean_absolute_difference_in_changes_between_members_as_percent_of_their_mean_size": 7.4}, "RPBE against r²SCAN+rVV10": {"on_each_member's_sign": {"agree": 1, "disagree": 1}, "on_each_pair's_order": {"agree": 1, "disagree": 0}, "mean_difference": -0.48, "mean_absolute_difference_as_percent_of_the_mean_size": 79.3, "mean_absolute_difference_in_changes_between_members_as_percent_of_their_mean_size": 27.2}}}, {"quantity": "the saddle's energy from the gas, in eV", "methods_and_checks": ["A model of a step in thermal atomic layer etching. Materials and reagents are varied systematically, so this pair needn't be a known or workable etch. A star marks what is bound to the surface. Each gas is the one written molecule, though some would condense or form dimers, as those of Al and Ga do strongly. Plane-wave PAW DFT on slabs in the DFT code, with no zero-point terms. A learned potential proposed the structures, r²SCAN+rVV10 converged them, and any other method is a single point on those. This sort missed our check against the temperatures at which chlorosilanes begin to exchange Cl for F on fluoride powders, which tests only an order. Over 14 cases, the path's highest point over the free reagent in r²SCAN+rVV10 put 16 of 22 like pairs (73%) in the measured order, where the mark was 75% and chance gives 50%. No other reagent or sort of surface was tested. Si(CH₃)₄, which doesn't react, lay above SiCl₄ on 5 of the 5 fluorides that have both values, where the mark was 5 of 6. No single step's measured barrier was found. RPBE has no dispersion term, so can put a state that dispersion binds, as it does a large adsorbed molecule, far too high. The methods' agreement is therefore also counted without it. A search with twice the effort and another seed led DFT to a highest saddle or a product over 0.1 eV lower in 8 of 28 repeated cases (by up to 1.19 eV), and to another sort of outcome in 3. On bare oxides alone, it found a lower one in 4 of 7. "], "members": [{"member": "0", "note": "No reliable value was found."}, {"member": "1", "note": "F* + BCl₃ → Cl* + BFCl₂. B goes to a bridging F that isn't bonded to that Hf atom. The path also pulls the metal atom from its site. Its own record lists a doubt.", "r²SCAN+rVV10": 0.58, "HSE06-D3(BJ)": 0.4, "rev-vdW-DF2": 0.51, "RPBE": 0.77, "ωB97M-V": 0.63}, {"member": "2", "note": "F* + BCl₃ → Cl* + BFCl₂. B goes to a bridging F of the same Hf atom. The B–F bond is already made at the path's start, so its saddle is only a later part's, and an earlier one may lie higher. The path starts after a move of one of the surface's F, whose barrier is unknown. In r²SCAN+rVV10 this path's own products lie 0.3 eV above the saddle. The forms with several ligands are from one search alone. Before this step the metal atom has already moved 2.8 Å from its site. Its own record lists a doubt.", "r²SCAN+rVV10": -0.59, "HSE06-D3(BJ)": -0.48, "rev-vdW-DF2": -0.32, "RPBE": 0.97, "ωB97M-V": -0.75}], "agreement": {"margin": 0.03, "all methods but RPBE": {"on_each_member's_sign": {"agree": 2, "disagree": 0}, "on_each_pair's_order": {"agree": 1, "disagree": 0}}, "all methods": {"on_each_member's_sign": {"agree": 1, "disagree": 1}, "on_each_pair's_order": {"agree": 0, "disagree": 1}}, "HSE06-D3(BJ) against r²SCAN+rVV10": {"on_each_member's_sign": {"agree": 2, "disagree": 0}, "on_each_pair's_order": {"agree": 1, "disagree": 0}, "mean_difference": -0.035, "mean_absolute_difference_as_percent_of_the_mean_size": 24.8, "mean_absolute_difference_in_changes_between_members_as_percent_of_their_mean_size": 24.8}, "rev-vdW-DF2 against r²SCAN+rVV10": {"on_each_member's_sign": {"agree": 2, "disagree": 0}, "on_each_pair's_order": {"agree": 1, "disagree": 0}, "mean_difference": 0.1, "mean_absolute_difference_as_percent_of_the_mean_size": 29.1, "mean_absolute_difference_in_changes_between_members_as_percent_of_their_mean_size": 29.1}, "ωB97M-V against r²SCAN+rVV10": {"on_each_member's_sign": {"agree": 2, "disagree": 0}, "on_each_pair's_order": {"agree": 1, "disagree": 0}, "mean_difference": -0.055, "mean_absolute_difference_as_percent_of_the_mean_size": 17.9, "mean_absolute_difference_in_changes_between_members_as_percent_of_their_mean_size": 17.9}, "RPBE against r²SCAN+rVV10": {"on_each_member's_sign": {"agree": 1, "disagree": 1}, "on_each_pair's_order": {"agree": 0, "disagree": 1}, "mean_difference": 0.875, "mean_absolute_difference_as_percent_of_the_mean_size": 149.6, "mean_absolute_difference_in_changes_between_members_as_percent_of_their_mean_size": 117.1}}}, {"quantity": "the adsorption energy, in eV", "methods_and_checks": ["A model of a step in thermal atomic layer etching. Materials and reagents are varied systematically, so this pair needn't be a known or workable etch. A star marks what is bound to the surface. Each gas is the one written molecule, though some would condense or form dimers, as those of Al and Ga do strongly. Plane-wave PAW DFT on slabs in the DFT code, with no zero-point terms. A learned potential proposed the structures, r²SCAN+rVV10 converged them, and any other method is a single point on those. This sort missed our check against the temperatures at which chlorosilanes begin to exchange Cl for F on fluoride powders, which tests only an order. Over 14 cases, the path's highest point over the free reagent in r²SCAN+rVV10 put 16 of 22 like pairs (73%) in the measured order, where the mark was 75% and chance gives 50%. No other reagent or sort of surface was tested. Si(CH₃)₄, which doesn't react, lay above SiCl₄ on 5 of the 5 fluorides that have both values, where the mark was 5 of 6. No single step's measured barrier was found. RPBE has no dispersion term, so can put a state that dispersion binds, as it does a large adsorbed molecule, far too high. The methods' agreement is therefore also counted without it. A search with twice the effort and another seed led DFT to a highest saddle or a product over 0.1 eV lower in 8 of 28 repeated cases (by up to 1.19 eV), and to another sort of outcome in 3. On bare oxides alone, it found a lower one in 4 of 7. "], "members": [{"member": "0", "note": "F* + BCl₃ → Cl* + BFCl₂. It's on the prepared surface, which can rebuild to a lower form. Its own record lists a doubt.", "r²SCAN+rVV10": -0.44, "HSE06-D3(BJ)": -0.51, "rev-vdW-DF2": -0.33, "RPBE": 0.33, "ωB97M-V": -0.48}, {"member": "1", "note": "F* + BCl₃ → Cl* + BFCl₂. Its own record lists a doubt.", "r²SCAN+rVV10": -0.43, "HSE06-D3(BJ)": -0.5, "rev-vdW-DF2": -0.32, "RPBE": 0.35, "ωB97M-V": -0.47}, {"member": "2", "note": "F* + BCl₃ → Cl* + BFCl₂. The gas is bound as an adduct, by its B to the surface's F. The forms with several ligands are from one search alone. Before this step the metal atom has already moved 2.8 Å from its site. Its own record lists a doubt.", "r²SCAN+rVV10": -0.8, "HSE06-D3(BJ)": -0.69, "rev-vdW-DF2": -0.47, "RPBE": 1.14, "ωB97M-V": -0.97}], "agreement": {"margin": 0.03, "all methods but RPBE": {"on_each_member's_sign": {"agree": 3, "disagree": 0}, "on_each_pair's_order": {"agree": 2, "disagree": 0, "too_close_to_tell": 1}}, "all methods": {"on_each_member's_sign": {"agree": 0, "disagree": 3}, "on_each_pair's_order": {"agree": 0, "disagree": 2, "too_close_to_tell": 1}}, "HSE06-D3(BJ) against r²SCAN+rVV10": {"on_each_member's_sign": {"agree": 3, "disagree": 0}, "on_each_pair's_order": {"agree": 2, "disagree": 0, "too_close_to_tell": 1}, "mean_difference": -0.01, "mean_absolute_difference_as_percent_of_the_mean_size": 15.0, "mean_absolute_difference_in_changes_between_members_as_percent_of_their_mean_size": 48.6}, "rev-vdW-DF2 against r²SCAN+rVV10": {"on_each_member's_sign": {"agree": 3, "disagree": 0}, "on_each_pair's_order": {"agree": 2, "disagree": 0, "too_close_to_tell": 1}, "mean_difference": 0.183, "mean_absolute_difference_as_percent_of_the_mean_size": 32.9, "mean_absolute_difference_in_changes_between_members_as_percent_of_their_mean_size": 59.5}, "ωB97M-V against r²SCAN+rVV10": {"on_each_member's_sign": {"agree": 3, "disagree": 0}, "on_each_pair's_order": {"agree": 2, "disagree": 0, "too_close_to_tell": 1}, "mean_difference": -0.0833, "mean_absolute_difference_as_percent_of_the_mean_size": 15.0, "mean_absolute_difference_in_changes_between_members_as_percent_of_their_mean_size": 35.1}, "RPBE against r²SCAN+rVV10": {"on_each_member's_sign": {"agree": 0, "disagree": 3}, "on_each_pair's_order": {"agree": 0, "disagree": 2, "too_close_to_tell": 1}, "mean_difference": 1.16, "mean_absolute_difference_as_percent_of_the_mean_size": 209.0, "mean_absolute_difference_in_changes_between_members_as_percent_of_their_mean_size": 316.2}}}, {"quantity": "the reaction energy, in eV", "methods_and_checks": ["A model of a step in thermal atomic layer etching. Materials and reagents are varied systematically, so this pair needn't be a known or workable etch. A star marks what is bound to the surface. Each gas is the one written molecule, though some would condense or form dimers, as those of Al and Ga do strongly. Plane-wave PAW DFT on slabs in the DFT code, with no zero-point terms. A learned potential proposed the structures, r²SCAN+rVV10 converged them, and any other method is a single point on those. This sort missed our check against the temperatures at which chlorosilanes begin to exchange Cl for F on fluoride powders, which tests only an order. Over 14 cases, the path's highest point over the free reagent in r²SCAN+rVV10 put 16 of 22 like pairs (73%) in the measured order, where the mark was 75% and chance gives 50%. No other reagent or sort of surface was tested. Si(CH₃)₄, which doesn't react, lay above SiCl₄ on 5 of the 5 fluorides that have both values, where the mark was 5 of 6. No single step's measured barrier was found. RPBE has no dispersion term, so can put a state that dispersion binds, as it does a large adsorbed molecule, far too high. The methods' agreement is therefore also counted without it. A search with twice the effort and another seed led DFT to a highest saddle or a product over 0.1 eV lower in 8 of 28 repeated cases (by up to 1.19 eV), and to another sort of outcome in 3. On bare oxides alone, it found a lower one in 4 of 7. "], "members": [{"member": "0", "note": "F* + BCl₃ → Cl* + BFCl₂. It's on the prepared surface, which can rebuild to a lower form. The surface after is in the lowest form that was found with the ligand on that atom, and not the path's own. Its own record lists a doubt.", "r²SCAN+rVV10": -0.18, "rev-vdW-DF2": -0.14, "RPBE": 0.02, "HSE06-D3(BJ)": -0.26, "ωB97M-V": -0.23}, {"member": "1", "note": "No reliable value was found."}, {"member": "2", "note": "F* + BCl₃ → Cl* + BFCl₂. The forms with several ligands are from one search alone. Before this step the metal atom has already moved 2.8 Å from its site. The surface after is in the lowest form that was found with the ligand on that atom, and not the path's own. Its own record lists a doubt.", "r²SCAN+rVV10": -0.42, "rev-vdW-DF2": -0.39, "RPBE": -0.23, "HSE06-D3(BJ)": -0.5, "ωB97M-V": -0.46}], "agreement": {"margin": 0.03, "all methods but RPBE": {"on_each_member's_sign": {"agree": 2, "disagree": 0}, "on_each_pair's_order": {"agree": 1, "disagree": 0}}, "all methods": {"on_each_member's_sign": {"agree": 1, "disagree": 0, "too_close_to_tell": 1}, "on_each_pair's_order": {"agree": 1, "disagree": 0}}, "rev-vdW-DF2 against r²SCAN+rVV10": {"on_each_member's_sign": {"agree": 2, "disagree": 0}, "on_each_pair's_order": {"agree": 1, "disagree": 0}, "mean_difference": 0.035, "mean_absolute_difference_as_percent_of_the_mean_size": 11.7, "mean_absolute_difference_in_changes_between_members_as_percent_of_their_mean_size": 4.2}, "HSE06-D3(BJ) against r²SCAN+rVV10": {"on_each_member's_sign": {"agree": 2, "disagree": 0}, "on_each_pair's_order": {"agree": 1, "disagree": 0}, "mean_difference": -0.08, "mean_absolute_difference_as_percent_of_the_mean_size": 26.7, "mean_absolute_difference_in_changes_between_members_as_percent_of_their_mean_size": 0.0}, "ωB97M-V against r²SCAN+rVV10": {"on_each_member's_sign": {"agree": 2, "disagree": 0}, "on_each_pair's_order": {"agree": 1, "disagree": 0}, "mean_difference": -0.045, "mean_absolute_difference_as_percent_of_the_mean_size": 15.0, "mean_absolute_difference_in_changes_between_members_as_percent_of_their_mean_size": 4.2}, "RPBE against r²SCAN+rVV10": {"on_each_member's_sign": {"agree": 1, "disagree": 0, "too_close_to_tell": 1}, "on_each_pair's_order": {"agree": 1, "disagree": 0}, "mean_difference": 0.195, "mean_absolute_difference_as_percent_of_the_mean_size": 65.0, "mean_absolute_difference_in_changes_between_members_as_percent_of_their_mean_size": 4.2}}}]}